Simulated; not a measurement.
{"formula": "KNO3", "space_group": "Pnma", "property": "Seebeck coefficient against doping and temperature", "of": {"carriers": "holes"}, "method": {"name": "Boltzmann equation at a constant relaxation time, on HSE06's bands with spin–orbit coupling, as our own script fitted them to its levels and r²SCAN's", "program": "The DFT code and BoltzTraP2 26.3.1", "known_error": "In our only tests with gaps over 1 eV in r²SCAN, on three oxides and TiCoSb, whose gaps reach 2.2 eV, it fell short of all 14 measured coefficients, typically by a third."}, "notes": ["BoltzTraP2 interpolated the bands from 76 k-points that symmetry leaves distinct, and misses further points near the edges by about 1 meV.", "Each mass is that of one parabolic band with as many holes and the same conductivity or Seebeck coefficient.", "The values without an axis are for grains of all orientations side by side.", "While one sign of carrier conducts, the coefficient depends on how the relaxation time changes with energy, and not on its length. The second set of values has scattering in proportion to the density of states, which in doped crystals missed measurements by more, nearly always falling short, and sometimes had the wrong sign.", "Doping only moves the Fermi level in the static crystal's bands, which is crude at 10²¹ per cm³. Phonon drag and polarons are left out, and whether the crystal can be so doped or so heated isn't calculated.", "The remaining notes are on the crystal's structure and ground state.", "The gap in r²SCAN is typically 20 to 30% too narrow, by our tests."], "caution": "Some of these results are doubtful; see the notes after them.", "values": {"net_doping_per_cm3": [1e+18, 1e+19, 1e+20, 1e+21], "seebeck_coefficient_microvolt_per_K": {"300 K": [795, 597, 399, 204], "600 K": [847, 649, 450, 251], "900 K": [863, 665, 466, 266]}, "seebeck_coefficient_with_scattering_by_density_of_states_microvolt_per_K": {"300 K": [746, 548, 350, 157], "600 K": [817, 619, 420, 222], "900 K": [845, 646, 448, 248]}, "seebeck_coefficient_by_axis_microvolt_per_K": {"a": {"300 K": [810, 611, 413, 218], "600 K": [859, 661, 462, 263], "900 K": [873, 674, 476, 275]}, "b": {"300 K": [787, 588, 390, 195], "600 K": [836, 638, 440, 240], "900 K": [854, 656, 457, 257]}, "c": {"300 K": [790, 591, 393, 199], "600 K": [849, 650, 452, 254], "900 K": [866, 668, 469, 269]}}, "conductivity_over_relaxation_time_1e18_per_ohm_m_s": {"300 K": [0.002, 0.02, 0.2, 1.8], "600 K": [0.0011, 0.011, 0.11, 1.1], "900 K": [0.00078, 0.0078, 0.078, 0.74]}, "conductivity_over_relaxation_time_by_axis_1e18_per_ohm_m_s": {"a": {"300 K": [0.0021, 0.021, 0.21, 2.0], "600 K": [0.0014, 0.014, 0.14, 1.3], "900 K": [0.00099, 0.0099, 0.098, 0.95]}, "b": {"300 K": [0.0032, 0.031, 0.31, 2.8], "600 K": [0.0017, 0.017, 0.17, 1.6], "900 K": [0.0011, 0.011, 0.11, 1.0]}, "c": {"300 K": [0.00064, 0.0064, 0.064, 0.58], "600 K": [0.00037, 0.0037, 0.036, 0.35], "900 K": [0.00025, 0.0025, 0.025, 0.24]}}, "fermi_level_below_the_valence_band_top_eV": {"300 K": [-0.19, -0.13, -0.07, 0.0], "600 K": [-0.43, -0.31, -0.19, -0.07], "900 K": [-0.69, -0.51, -0.33, -0.14]}, "conductivity_mass_in_electron_masses": {"300 K": [14, 14, 14, 16], "600 K": [25, 25, 25, 26], "900 K": [36, 36, 36, 38]}, "seebeck_mass_in_electron_masses": {"300 K": [10, 10, 10, 9.9], "600 K": [7.7, 7.7, 7.7, 7.4], "900 K": [5.8, 5.8, 5.8, 5.6]}, "highest_power_factor_over_relaxation_time_1e10_W_per_m_K2_s": {"300 K": 7.5, "600 K": 6.8, "900 K": 5.2}, "doping_at_that_power_factor_per_cm3": {"300 K": 1e+21, "600 K": 1e+21, "900 K": 1e+21}, "seebeck_coefficient_at_that_power_factor_microvolt_per_K": {"300 K": 204, "600 K": 251, "900 K": 266}, "gap_of_these_bands_eV": 5.4}, "structure": {"cell": {"a": 7.114, "b": 5.753, "c": 7.058}, "sites": [["K", "4c", 0.1419, 0.25, 0.0962], ["N", "4c", 0.135, 0.25, 0.6387], ["O", "4c", 0.2469, 0.25, 0.5021], ["O", "8d", 0.0798, 0.0615, 0.7085]], "relaxed_in": "r²SCAN", "starting_structure": "a calculated one from the Materials Project"}, "ground_state": {"method": "r²SCAN", "program": "dft", "energy_above_hull_meV_per_atom": 15, "magnetic_order": "none"}, "notes_on_the_results": {"notes": ["The holes are so heavy that they may hop rather than move in bands, which the calculation assumes.", "The bands are r²SCAN's, corrected by a fit to HSE06's own levels at 38 k-points. Near the edges the fit misses a point that is left out of it by about 2 meV, on average.", "The bands have a gap of 5.40 eV, against a gap of 3.90 eV in r²SCAN with spin–orbit coupling.", "Within 0.3 eV of their top, the valence bands have maxima at Γ (one valley), at the zone-boundary point k = (0, 0, 0.5) (one valley, 0.02 eV lower), at the zone-boundary point k = (0.5, 0, 0) (one valley, 0.05 eV lower), at a point near k = (0.27, 0, 0) (2 valleys, 0.09 eV lower) and further off at other points. Here k is in the reciprocal axes of the conventional cell. Valleys with a barrier of under 15 meV between them count as one.", "The highest power factor is sought among the dopings of 10¹⁷ to 10²¹ per cm³ that give the coefficient the carriers' own sign, and leave the Fermi level within 0.5 eV of the gap. At 300, 600 and 900 K it is still rising at one of those limits.", "The remaining notes are on the crystal's structure and ground state.", "The crystal's relaxation moved far from the starting structure.", "The crystal lies 15 meV per atom above another structure of this formula, a measured one (COD 9012754) in space group Pnma too but with its atoms arranged differently."]}, "run_times": {"this_property": ["r²SCAN+SOC single point with band energies, 4 runs (20 atoms, 36 k-points): from 8 s (bands at 8 k-points) to 22 s (bands at 52 k-points) on 16 vCPUs, summing to 55 s.", "Gaussian-process model of a hybrid's correction to the bands, 3 runs: 1 to 2 s each on 4 vCPUs (AMD EPYC), summing to 5 s.", "HSE06+SOC single point with band energies, 3 runs (20 atoms, 3×3×3 k-mesh, light settings): from 36 s (bands at 9 k-points) to 39 s (bands at 12 k-points) on 32 vCPUs (AMD EPYC), summing to 1.9 min.", "BoltzTraP2, band interpolation and Boltzmann transport (20 atoms, 10 bands, 76 irreducible k-points): 4 s on 4 vCPUs (AMD EPYC).", "BoltzTraP2, band interpolation and search for valleys (20 atoms, 10 bands, 76 irreducible k-points): 3 s on 4 vCPUs (AMD EPYC).", "Together these used 75 vCPU-minutes."]}}